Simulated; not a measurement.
{"series": "Ions by the loss of X from Si(NEtMe)X2, in the gas", "what_changes": "the ligand X", "about": "These values are gathered from the members' own records, and the series may have further members that aren't given here. A pair of members is compared in the methods that have both. The methods disagree on it if two put it in opposite orders, each by more than any stated margin, and it's otherwise too close to tell if one is within that margin. Signs are counted likewise. A percentage is null where the mean size is within the margin. Agreement between methods doesn't show that they're right.", "quantities": [{"quantity": "the threshold at 0 K of dissociative attachment, with the electron on what is lost, in eV", "methods_and_checks": ["A threshold is the least energy that an electron has to bring for the parts at rest, with no barrier or resonance calculated, and a negative one means that the step gives out energy. Single points in PySCF, in a triple-zeta basis with diffuse functions (quadruple zeta for CCSD(T)), on ωB97X-D3(BJ) structures, with a shared spin–orbit shift and, unless the value is vertical, zero-point energy. A member may never have been made. Each ion has the lowest form that any start reached. Other isomers weren't searched for, and may lie lower. Thresholds of attachment aren't checked against measurements."], "members": [{"member": "e⁻ + SiH2(NEtMe) → SiH(NEtMe) + H⁻ (X = H)", "ωB97M-V": 1.28, "PBE0-D3(BJ)": 1.64, "r²SCAN-D4": 1.68, "B2GP-PLYP-D3(BJ)": 1.62, "CCSD(T)": 1.38}, {"member": "e⁻ + SiMe2(NEtMe) → SiMe(NEtMe) + CH3⁻ (X = Me)", "ωB97M-V": 1.9, "PBE0-D3(BJ)": 2.25, "r²SCAN-D4": 2.25, "B2GP-PLYP-D3(BJ)": 2.07, "CCSD(T)": 1.93}, {"member": "e⁻ + SiF2(NEtMe) → SiF(NEtMe) + F⁻ (X = F)", "ωB97M-V": 0.98, "PBE0-D3(BJ)": 1.26, "r²SCAN-D4": 1.43, "B2GP-PLYP-D3(BJ)": 1.13, "CCSD(T)": 1.11}, {"member": "e⁻ + SiCl2(NEtMe) → SiCl(NEtMe) + Cl⁻ (X = Cl)", "ωB97M-V": -1.0, "PBE0-D3(BJ)": -0.67, "r²SCAN-D4": -0.6, "B2GP-PLYP-D3(BJ)": -0.83, "CCSD(T)": -0.91}, {"member": "e⁻ + Si(NMe2)2(NEtMe) → Si(NMe2)(NEtMe) + NMe2⁻ (X = NMe2, dimethylamido)", "ωB97M-V": 1.4, "PBE0-D3(BJ)": 1.62, "r²SCAN-D4": 1.61, "B2GP-PLYP-D3(BJ)": 1.55}, {"member": "e⁻ + Si(NEtMe)(OMe)2 → Si(NEtMe)(OMe) + OCH3⁻ (X = OMe, methoxo)", "ωB97M-V": 1.12, "PBE0-D3(BJ)": 1.33, "r²SCAN-D4": 1.42, "B2GP-PLYP-D3(BJ)": 1.29, "CCSD(T)": 1.24}], "agreement": {"margin": 0.05, "all methods": {"on_each_member's_sign": {"agree": 6, "disagree": 0}, "on_each_pair's_order": {"agree": 13, "disagree": 1, "too_close_to_tell": 1}}, "PBE0-D3(BJ) against ωB97M-V": {"on_each_member's_sign": {"agree": 6, "disagree": 0}, "on_each_pair's_order": {"agree": 14, "disagree": 0, "too_close_to_tell": 1}, "mean_difference": 0.292, "mean_absolute_difference_as_percent_of_the_mean_size": 22.8, "mean_absolute_difference_in_changes_between_members_as_percent_of_their_mean_size": 7.5}, "r²SCAN-D4 against ωB97M-V": {"on_each_member's_sign": {"agree": 6, "disagree": 0}, "on_each_pair's_order": {"agree": 13, "disagree": 1, "too_close_to_tell": 1}, "mean_difference": 0.352, "mean_absolute_difference_as_percent_of_the_mean_size": 27.5, "mean_absolute_difference_in_changes_between_members_as_percent_of_their_mean_size": 9.7}, "B2GP-PLYP-D3(BJ) against ωB97M-V": {"on_each_member's_sign": {"agree": 6, "disagree": 0}, "on_each_pair's_order": {"agree": 14, "disagree": 1}, "mean_difference": 0.192, "mean_absolute_difference_as_percent_of_the_mean_size": 15.0, "mean_absolute_difference_in_changes_between_members_as_percent_of_their_mean_size": 6.3}, "CCSD(T) against ωB97M-V": {"on_each_member's_sign": {"agree": 5, "disagree": 0}, "on_each_pair's_order": {"agree": 10, "disagree": 0}, "mean_difference": 0.094, "mean_absolute_difference_as_percent_of_the_mean_size": 7.5, "mean_absolute_difference_in_changes_between_members_as_percent_of_their_mean_size": 3.8}}}, {"quantity": "the threshold at 0 K of dissociative ionisation, in eV", "methods_and_checks": ["A threshold is the least energy that an electron has to bring for the parts at rest, with no barrier or resonance calculated, and a negative one means that the step gives out energy. Single points in PySCF, in a triple-zeta basis with diffuse functions (quadruple zeta for CCSD(T)), on ωB97X-D3(BJ) structures, with a shared spin–orbit shift and, unless the value is vertical, zero-point energy. A member may never have been made. Each ion has the lowest form that any start reached. Other isomers weren't searched for, and may lie lower. The check that follows covers only the members that are marked as within it. On 16 measured thresholds of dissociative ionisation (of halomethanes, three hydrides and three carbonyls), ωB97M-V is off by a mean of 0.25 eV (2.1%), which passes the limit of 3% that was set beforehand, as do its trends."], "members": [{"member": "e⁻ + SiMe2(NEtMe) → SiMe(NEtMe)⁺ + CH3 + 2 e⁻ (X = Me)", "ωB97M-V": 9.44, "PBE0-D3(BJ)": 9.43, "r²SCAN-D4": 9.28, "B2GP-PLYP-D3(BJ)": 9.36, "CCSD(T)": 9.5}, {"member": "e⁻ + SiF2(NEtMe) → SiF(NEtMe)⁺ + F + 2 e⁻ (X = F)", "ωB97M-V": 12.93, "PBE0-D3(BJ)": 13.04, "r²SCAN-D4": 13.23, "B2GP-PLYP-D3(BJ)": 13.16, "CCSD(T)": 13.22}, {"member": "e⁻ + SiCl2(NEtMe) → SiCl(NEtMe)⁺ + Cl + 2 e⁻ (X = Cl)", "ωB97M-V": 11.06, "PBE0-D3(BJ)": 11.08, "r²SCAN-D4": 11.08, "B2GP-PLYP-D3(BJ)": 11.0, "CCSD(T)": 11.08}, {"member": "e⁻ + Si(NMe2)2(NEtMe) → Si(NMe2)(NEtMe)⁺ + NMe2 + 2 e⁻ (X = NMe2, dimethylamido)", "ωB97M-V": 9.32, "PBE0-D3(BJ)": 9.24, "r²SCAN-D4": 9.12, "B2GP-PLYP-D3(BJ)": 9.3}, {"member": "e⁻ + Si(NEtMe)(OMe)2 → Si(NEtMe)(OMe)⁺ + OCH3 + 2 e⁻ (X = OMe, methoxo)", "ωB97M-V": 10.55, "PBE0-D3(BJ)": 10.45, "r²SCAN-D4": 10.43, "B2GP-PLYP-D3(BJ)": 10.59, "CCSD(T)": 10.75}], "agreement": {"margin": 0.05, "all methods": {"on_each_member's_sign": {"agree": 5, "disagree": 0}, "on_each_pair's_order": {"agree": 10, "disagree": 0}}, "PBE0-D3(BJ) against ωB97M-V": {"on_each_member's_sign": {"agree": 5, "disagree": 0}, "on_each_pair's_order": {"agree": 10, "disagree": 0}, "mean_difference": -0.012, "mean_absolute_difference_as_percent_of_the_mean_size": 0.6, "mean_absolute_difference_in_changes_between_members_as_percent_of_their_mean_size": 5.9}, "r²SCAN-D4 against ωB97M-V": {"on_each_member's_sign": {"agree": 5, "disagree": 0}, "on_each_pair's_order": {"agree": 10, "disagree": 0}, "mean_difference": -0.032, "mean_absolute_difference_as_percent_of_the_mean_size": 1.5, "mean_absolute_difference_in_changes_between_members_as_percent_of_their_mean_size": 13.3}, "B2GP-PLYP-D3(BJ) against ωB97M-V": {"on_each_member's_sign": {"agree": 5, "disagree": 0}, "on_each_pair's_order": {"agree": 10, "disagree": 0}, "mean_difference": 0.022, "mean_absolute_difference_as_percent_of_the_mean_size": 0.8, "mean_absolute_difference_in_changes_between_members_as_percent_of_their_mean_size": 8.1}, "CCSD(T) against ωB97M-V": {"on_each_member's_sign": {"agree": 4, "disagree": 0}, "on_each_pair's_order": {"agree": 6, "disagree": 0}, "mean_difference": 0.143, "mean_absolute_difference_as_percent_of_the_mean_size": 1.3, "mean_absolute_difference_in_changes_between_members_as_percent_of_their_mean_size": 8.7}}}, {"quantity": "the threshold at 0 K of dissociative attachment, with the electron on what remains, in eV", "methods_and_checks": ["A threshold is the least energy that an electron has to bring for the parts at rest, with no barrier or resonance calculated, and a negative one means that the step gives out energy. Single points in PySCF, in a triple-zeta basis with diffuse functions (quadruple zeta for CCSD(T)), on ωB97X-D3(BJ) structures, with a shared spin–orbit shift and, unless the value is vertical, zero-point energy. A member may never have been made. Each ion has the lowest form that any start reached. Other isomers weren't searched for, and may lie lower. Thresholds of attachment aren't checked against measurements."], "members": [{"member": "e⁻ + SiF2(NEtMe) → SiF(NEtMe)⁻ + F (X = F)", "ωB97M-V": 4.69, "PBE0-D3(BJ)": 4.63, "r²SCAN-D4": 4.83, "B2GP-PLYP-D3(BJ)": 4.81, "CCSD(T)": 4.77}, {"member": "e⁻ + SiCl2(NEtMe) → SiCl(NEtMe)⁻ + Cl (X = Cl)", "ωB97M-V": 2.45, "PBE0-D3(BJ)": 2.51, "r²SCAN-D4": 2.59, "B2GP-PLYP-D3(BJ)": 2.5, "CCSD(T)": 2.42}], "agreement": {"margin": 0.05, "all methods": {"on_each_member's_sign": {"agree": 2, "disagree": 0}, "on_each_pair's_order": {"agree": 1, "disagree": 0}}, "PBE0-D3(BJ) against ωB97M-V": {"on_each_member's_sign": {"agree": 2, "disagree": 0}, "on_each_pair's_order": {"agree": 1, "disagree": 0}, "mean_difference": 0.0, "mean_absolute_difference_as_percent_of_the_mean_size": 1.7, "mean_absolute_difference_in_changes_between_members_as_percent_of_their_mean_size": 5.4}, "r²SCAN-D4 against ωB97M-V": {"on_each_member's_sign": {"agree": 2, "disagree": 0}, "on_each_pair's_order": {"agree": 1, "disagree": 0}, "mean_difference": 0.14, "mean_absolute_difference_as_percent_of_the_mean_size": 3.9, "mean_absolute_difference_in_changes_between_members_as_percent_of_their_mean_size": 0.0}, "B2GP-PLYP-D3(BJ) against ωB97M-V": {"on_each_member's_sign": {"agree": 2, "disagree": 0}, "on_each_pair's_order": {"agree": 1, "disagree": 0}, "mean_difference": 0.085, "mean_absolute_difference_as_percent_of_the_mean_size": 2.4, "mean_absolute_difference_in_changes_between_members_as_percent_of_their_mean_size": 3.1}, "CCSD(T) against ωB97M-V": {"on_each_member's_sign": {"agree": 2, "disagree": 0}, "on_each_pair's_order": {"agree": 1, "disagree": 0}, "mean_difference": 0.025, "mean_absolute_difference_as_percent_of_the_mean_size": 1.5, "mean_absolute_difference_in_changes_between_members_as_percent_of_their_mean_size": 4.9}}}]}